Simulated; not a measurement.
{"formula": "BaLu2S4", "space_group": "Pnma", "property": "electric field gradients and quadrupole couplings", "method": {"name": "r²SCAN", "program": "dft", "known_error": "In our tests on 74 crystals, 83 quadrupole couplings of various elements lay typically 10% from the measured ones, and within 25% four times in five, though small ones can be far off."}, "notes": ["The gradients are for atoms at rest. Vzz is the tensor's principal value of largest size. A coupling is the size of eQVzz/h, for the isotope's tabulated quadrupole moment Q (Stone, IAEA, INDC(NDS)-0833, 2021). A site's number counts its element's sites in the structure's order.", "Spin–orbit coupling is left out, which can move the gradients at and beside Lu. In our tests it moved some heavy elements' by next to nothing, and Bi's in Bi₂Se₃ by over half.", "The remaining notes are on the crystal's structure and ground state.", "The gap in r²SCAN is typically 20 to 30% too narrow, by our tests."], "caution": "Some of these results are doubtful; see the notes after them.", "values": {"sites": {"Ba": {"Vzz_1e21_V_per_m2": 5.17, "asymmetry": 0.6, "isotope": "137Ba", "quadrupole_coupling_size_MHz": 29.5, "highest_NQR_line_MHz": 15.6}, "Lu1": {"Vzz_1e21_V_per_m2": 4.83, "asymmetry": 0.5, "isotope": "175Lu", "quadrupole_coupling_size_MHz": 407, "highest_NQR_line_MHz": 85.1}, "Lu2": {"Vzz_1e21_V_per_m2": -2.32, "asymmetry": 0.2, "isotope": "175Lu", "quadrupole_coupling_size_MHz": 195, "highest_NQR_line_MHz": 41.7}, "S1": {"Vzz_1e21_V_per_m2": 1.21, "asymmetry": 0.99, "isotope": "33S", "quadrupole_coupling_size_MHz": 2.04, "highest_NQR_line_MHz": 1.17}, "S2": {"Vzz_1e21_V_per_m2": -0.89, "asymmetry": 0.12, "Vzz_axis": "at 84° to its shortest bond (to Lu)", "isotope": "33S", "quadrupole_coupling_size_MHz": 1.49, "highest_NQR_line_MHz": 0.749}, "S3": {"Vzz_1e21_V_per_m2": -1.45, "asymmetry": 0.03, "Vzz_axis": "at 17° to its shortest bond (to Lu)", "isotope": "33S", "quadrupole_coupling_size_MHz": 2.43, "highest_NQR_line_MHz": 1.22}, "S4": {"Vzz_1e21_V_per_m2": -1.27, "asymmetry": 0.86, "Vzz_axis": "along b", "isotope": "33S", "quadrupole_coupling_size_MHz": 2.13, "highest_NQR_line_MHz": 1.19}}}, "structure": {"cell": {"a": 12.17, "b": 3.959, "c": 14.304}, "sites": [["Ba", "4c", 0.241, 0.25, 0.1631], ["Lu", "4c", 0.064, 0.25, 0.3914], ["Lu", "4c", 0.0794, 0.25, 0.8994], ["S", "4c", 0.0819, 0.25, 0.5756], ["S", "4c", 0.2941, 0.25, 0.8426], ["S", "4c", 0.3787, 0.25, 0.5235], ["S", "4c", 0.4757, 0.25, 0.2833]], "relaxed_in": "r²SCAN", "starting_structure": "a measured one from the Crystallography Open Database"}, "ground_state": {"method": "r²SCAN", "program": "dft", "energy_above_hull_meV_per_atom": 0, "magnetic_order": "none"}, "notes_on_the_results": {"notes": ["By Löwdin's projections, S1's p orbital along the axis of Vzz holds 1.58 electrons, and the two across it 1.60 each on average; S3's p orbital along the axis of Vzz holds 1.62 electrons, and the two across it 1.59 each on average; S4's p orbital along the axis of Vzz holds 1.63 electrons, and the two across it 1.59 each on average. These counts move charge from anions to cations, so they compare only between sites with like neighbours, and to about 0.03 electron. In our tests an imbalance of under 0.2 electron followed the gradient poorly.", "Where the asymmetry is near 1, Vzz's sign and axis say little."]}, "run_times": {"this_property": ["r²SCAN single point with electric field gradients (28 atoms, 56 k-points): 22 s on 16 vCPUs (AMD EPYC).", "r²SCAN single point (28 atoms, 56 k-points): 33 s on 16 vCPUs (AMD EPYC).", "Together these used 15 vCPU-minutes."]}}